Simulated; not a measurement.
{"formula": "MnVF4", "space_group": "P2_1/c", "property": "lattice thermal conductivity", "of": {"temperature_K": 300}, "method": {"name": "the phonons' Boltzmann equation with three-phonon, four-phonon and isotope scattering but none by spins, and wave-like tunnelling between branches, on forces from r²SCAN+U", "program": "The DFT code, phono3py 4.13 and FourPhonon 1.3, with our own scripts for the force constants", "known_error": "In our test of r²SCAN near 300 K on 44 crystals that are bonded in three dimensions, it lay typically 13% above single crystals' measured values and 50% above polycrystals', and one in ten was off by a factor of 2. None of those was a metal or a magnet, or held hydrogen."}, "notes": ["The crystal is taken as perfectly ordered, and any mixing of its elements on one kind of site, as in a solid solution, would usually lower the conductivity, and greatly if their masses differ widely.", "The conductivity is a mean over directions, for the perfect lattice as it is at 0 K, whether or not that survives to this temperature.", "The force constants were fitted to the forces in 118 randomly displaced supercells, with Born charges found by perturbation theory with PBEsol+U, on the crystal as relaxed in that, with a U of 3.9 eV on Mn and 2.4 eV on V.", "The forces are those of the antiferromagnetic state that was calculated, at 0 K. Heat that the spins carry is left out, and so is their scattering of phonons. That scattering would lower the lattice's part, above all where the spins are disordered. In our test at 300 K, MnF₂, MnO and MnTe, and NiO and Fe₂O₃ with a U, came out at 0.7 to 1.4 times their measured conductivities, but Cr₂O₃ at 3.4 times.", "The strongest bonds set the cubic forces' share, which says little of a loosely held atom.", "The carriers' medians are weighted by the heat that each mode carries, and that of the free path needn't be the product of the other two. These medians follow whichever modes still carry the heat, so more scattering can raise them.", "Branches are counted from the lowest at each wavevector.", "The phonons' mesh has 729 wavevectors, and a listed mode's share of the heat is that of all its equivalent wavevectors together. The modes nearest Γ also stand for the longer waves that the mesh misses, so their shares, and those of the lowest frequencies, depend on the mesh.", "Tunnelling between branches is in the conductivity, and is left out of the shares of the heat and of the medians.", "An element's sites are numbered in the order in which the structure lists them.", "The heat capacity and the diffusivity too are the vibrations' alone.", "Wavevectors q are in the reciprocal axes of the conventional cell.", "The remaining notes are on the crystal's structure and ground state.", "In our tests on five chlorides and bromides, the gap in r²SCAN with a U was up to 1.5 eV too narrow. We have tested no fluoride, whose gap may be several eV too narrow.", "r²SCAN+U can choose the wrong magnetic order, or give one to a crystal that really has none."], "caution": "The crystal's structure or ground state is in some doubt; see the notes after the results.", "values": {"conductivity_W_per_m_K": 7.4, "conductivity_by_axis_W_per_m_K": {"a": 7.3, "b": 6.2, "c": 7.9}, "principal_conductivities_W_per_m_K": [6.2, 6.8, 9.3], "isotopically_pure_conductivity_W_per_m_K": 7.4, "conductivity_in_100_nm_grains_W_per_m_K": 5.7, "conductivity_by_axis_within_one_100_nm_grain_W_per_m_K": {"a": 5.6, "b": 4.7, "c": 6.0}, "frequency_below_which_heat_is_carried_in_100_nm_grains_cm-1": {"50%": 87, "90%": 206}, "percent_of_heat_by_the_lowest_three_branches_in_100_nm_grains": 53, "lattice_thermal_diffusivity_mm2_per_s": 2.7, "isochoric_heat_capacity_MJ_per_m3_K": 2.77, "heat_carriers": {"median_free_path_nm": 21, "median_speed_km_per_s": 2.8, "median_lifetime_ps": 6.2, "percent_of_heat_capacity_that_carries_half_the_heat": 2.1}, "frequency_below_which_heat_is_carried_cm-1": {"50%": 76, "90%": 186}, "percent_of_heat_by_frequency_cm-1": {"0 to 25": 10, "25 to 50": 21, "50 to 75": 19, "75 to 100": 17, "100 to 125": 10, "125 to 150": 7, "150 to 175": 5, "175 to 200": 4, "200 to 225": 2, "225 to 250": 1, "over 250": 5}, "percent_of_heat_by_branch": {"1": 31, "2": 21, "3": 9, "4": 8, "5": 3, "6": 4, "7 to 36": 23}, "modes_that_carry_the_most_heat": [{"branch": 3, "at": "q = (0, 0, 1/9)", "equivalent_wavevectors": 2, "frequency_cm-1": 43, "speed_km_per_s": 6.5, "lifetime_ps": 21, "percent_of_heat": 1.5}, {"branch": 1, "at": "q = (0, 0, 1/9)", "equivalent_wavevectors": 2, "frequency_cm-1": 19, "speed_km_per_s": 2.8, "lifetime_ps": 100, "percent_of_heat": 1.4}, {"branch": 1, "at": "q = (1/9, 1/9, 0)", "equivalent_wavevectors": 4, "frequency_cm-1": 24, "speed_km_per_s": 3.2, "lifetime_ps": 40, "percent_of_heat": 1.4}, {"branch": 1, "at": "q = (0, 1/9, 1/9)", "equivalent_wavevectors": 4, "frequency_cm-1": 24, "speed_km_per_s": 3.1, "lifetime_ps": 42, "percent_of_heat": 1.4}, {"branch": 1, "at": "q = (1/9, 0, 0)", "equivalent_wavevectors": 2, "frequency_cm-1": 18, "speed_km_per_s": 2.7, "lifetime_ps": 100, "percent_of_heat": 1.3}, {"branch": 3, "at": "q = (1/9, 0, 0)", "equivalent_wavevectors": 2, "frequency_cm-1": 43, "speed_km_per_s": 6.5, "lifetime_ps": 15, "percent_of_heat": 1.1}, {"branch": 2, "at": "q = (0, 1/9, 1/9)", "equivalent_wavevectors": 4, "frequency_cm-1": 37, "speed_km_per_s": 3.7, "lifetime_ps": 24, "percent_of_heat": 1.1}, {"branch": 2, "at": "q = (1/9, 1/9, 0)", "equivalent_wavevectors": 4, "frequency_cm-1": 37, "speed_km_per_s": 3.7, "lifetime_ps": 23, "percent_of_heat": 1.1}], "heat_capacity_weighted_anharmonic_linewidth_percent_of_frequency": 2.3, "cubic_forces_at_classical_thermal_displacements_percent_of_harmonic": 23, "four_phonon_percent_of_heat_carrying_phonons_scattering": 14, "tunnelling_percent_of_conductivity": 7}, "structure": {"cell": {"a": 5.859, "b": 4.841, "c": 5.847, "beta": 111.51}, "sites": [["Mn", "2a", 0, 0, 0], ["V", "2d", 0.5, 0, 0.5], ["F", "4e", 0.1548, 0.1887, 0.3526], ["F", "4e", 0.35, 0.6981, 0.6577]], "relaxed_in": "r²SCAN+U (U = 1.7 eV on Mn and 1 eV on V)", "starting_structure": "a calculated one from the Alexandria database"}, "ground_state": {"method": "r²SCAN+U", "program": "dft", "energy_above_hull_meV_per_atom": 2, "magnetic_order": "antiferromagnetic"}, "notes_on_the_results": {"notes": ["The direction of the lowest principal value lies along b.", "The conductivity would be 17% higher without four-phonon scattering, and unchanged in the relaxation-time approximation.", "Our own correction for the longest sound waves, which phono3py's mesh samples poorly, gives 9% of the conductivity.", "The grains' walls are taken to scatter every phonon. The conductivity in grains includes 0.50 W/(m K) of tunnelling, which was calculated again with the walls' scattering added to the modes' widths. The values by axis within one grain include tunnelling.", "Tunnelling isn't calculated again for the mean values without four-phonon scattering and with one isotope of each element, but is held at 0.50 W/(m K).", "By the fitted force constants, the lowest optical mode at Γ is 55 cm⁻¹, with 100% of its kinetic energy on F (52% on F2 and 48% on F1); and the lowest mode of the waves that double the cell, at q = (1/2, 1/2, 1/2), is 67 cm⁻¹, with 52% of its kinetic energy on Mn, 26% on F (15% on F1 and 10% on F2) and 23% on V. A mode can be low because its atoms are heavy, so these shares needn't show which atom is held most loosely.", "A separate calculation of its harmonic spectrum, by frozen waves, found no imaginary mode at its own wavevectors.", "The remaining notes are on the crystal's structure and ground state.", "In rougher runs, whose k-points may differ, another magnetic order lies only 2.3 meV per Mn or V atom above the one that is given, and has a gap in r²SCAN+U that is about 0.3 eV narrower."]}, "run_times": {"this_property": ["Drawing of randomly displaced supercells: 2 s on 4 vCPUs (AMD EPYC).", "r²SCAN+U single point, 104 runs (spin-polarised): from 8 s (48 atoms, 6 k-points) to 41 s (60 atoms, 9 k-points) on 16 vCPUs, summing to 28 min.", "r²SCAN+U single point, 18 runs (spin-polarised): from 23 s (36 atoms, 6 k-points) to 41 s (36 atoms, 2×2×2 k-mesh) on 4 vCPUs, summing to 9.4 min.", "PBEsol+U single point (12 atoms, 64 k-points, spin-polarised): 9 s on 4 vCPUs (AMD EPYC).", "PBEsol+U single point (12 atoms, 240 k-points, spin-polarised): 11 s on 16 vCPUs (AMD EPYC).", "PBEsol+U relaxation (12 atoms, 64 k-points, spin-polarised, 4 steps): 9 s on 16 vCPUs (Intel Xeon).", "PBEsol+U single point with band energies, 2 runs (12 atoms, 240 k-points, spin-polarised): 10 s (bands at 29 k-points) and 19 s (bands at 224 k-points) on 16 vCPUs (AMD EPYC).", "PBEsol+U DFPT permittivity and Born charges with their ground state (12 atoms, 90 k-points, further k-points of its own for the field's response, spin-polarised): 36 s on 16 vCPUs (AMD EPYC).", "phono3py and FourPhonon, phonon Boltzmann transport with three-phonon scattering and randomly sampled four-phonon processes, after a fit of force constants to given forces (12 atoms, 729 three-phonon q-points): 7.6 min on 16 vCPUs (Intel Xeon).", "Together these used 11 vCPU-hours."]}}